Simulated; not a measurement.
{"formula": "HgZnS2", "space_group": "P-4m2", "property": "surface energy and band edges", "of": {"face": "(1 1 2)", "termination": "S, with HgZn at 0.12 Å beneath it as cut"}, "method": {"name": "r²SCAN on a slab, with HSE06 for the band edges that are marked so", "program": "dft", "known_error": "In our tests on ten faces, ionisation energies were on average 0.4 eV off in HSE06 and 0.8 in r²SCAN, and up to 1.1 and 1.7 too low (MgO), and seven faces' affinities 0.3 and 0.4 eV off on average, and up to 0.9 and 1.2; the surface energy is untested."}, "notes": ["The cut breaks 4.4 Hg–S (2.55 Å) and 4.4 Zn–S (2.35 Å) bonds per nm², for the two new faces together.", "The slab is bare and stoichiometric. A learned potential (PET-OMat) chose its cut and starting positions, from which r²SCAN relaxed it, with its middle held. A reconstruction may have been missed.", "The values leave out spin–orbit coupling."], "caution": "The crystal's structure or ground state is in some doubt; see the notes after the results.", "structure": {"cell": {"a": 3.963, "c": 5.744}, "sites": [["Hg", "1a", 0, 0, 0], ["Zn", "1c", 0.5, 0.5, 0.5], ["S", "2g", 0, 0.5, 0.28]], "relaxed_in": "r²SCAN", "starting_structure": "a calculated one from the Open Quantum Materials Database", "slab": {"atoms": 40, "thickness_A": 20.1, "surface_cell": {"a": 5.61, "b": 8.03, "gamma": 90.0}}}, "values": {"surface_energy_J_per_m2": 0.36, "ionisation_energy_eV": 5.88, "electron_affinity_eV": 4.97, "ionisation_energy_hse06_eV": 6.26, "electron_affinity_hse06_eV": 4.72, "gap_at_face_eV": 0.91, "tensile_surface_stress_averaged_over_directions_N_per_m": 0.1, "outer_atoms_move_out_from_slab_middle_A": {"S": 0.12}}, "ground_state": {"method": "r²SCAN", "program": "dft", "energy_above_hull_meV_per_atom": 34, "magnetic_order": "none"}, "notes_on_the_results": {"notes": ["The remaining notes are on the crystal's structure and ground state.", "Learned potentials relaxed some other structures of this formula and put them higher, and DFT didn't calculate them, so one may still be lower.", "Without spin–orbit coupling, a narrow gap in r²SCAN of a compound of Sb, Te, Hg or Tl can be too wide as well as too narrow."]}, "run_times": {"this_property": ["The learned potential PET-OMat, first guess at the structure, which DFT may not use (4 atoms): 8 s on 4 vCPUs (Intel Xeon).", "The learned potential PET-OMat, screening and relaxations of candidate slabs, 3 runs (at most 128 atoms): from 42 s (1 face) to 3.0 min (12 faces) on 16 vCPUs (AMD EPYC), summing to 4.5 min.", "r²SCAN relaxation in a fixed cell, 8 runs (cell with vacuum): from 16 s (24 atoms, 16 k-points, 5 steps) to 74 s (48 atoms, 12 k-points, 6 steps) on 16 vCPUs (AMD EPYC), summing to 4.7 min.", "r²SCAN single point, 10 runs: from 12 s (8 atoms, 150 k-points) to 59 s (16 atoms, 40 k-points, cell with vacuum) on 4 vCPUs (AMD EPYC), summing to 5.0 min.", "r²SCAN single point, 6 runs (cell with vacuum): from 24 s (24 atoms, 40 k-points) to 80 s (48 atoms, 24 k-points) on 16 vCPUs (AMD EPYC), summing to 4.0 min.", "r²SCAN single point with band energies, 4 runs (cell with vacuum): from 30 s (32 atoms, 25 k-points, bands at 17 k-points) to 1.9 min (48 atoms, 24 k-points, bands at 21 k-points) on 16 vCPUs (AMD EPYC), summing to 4.5 min.", "r²SCAN single point with band energies, 2 runs (4 atoms, bands at 1 k-point): 10 s (245 k-points) and 11 s (216 k-points) on 4 vCPUs (AMD EPYC).", "HSE06 single point with band energies (4 atoms, 245 k-points, bands at 2 k-points): 20 s on 16 vCPUs (AMD EPYC).", "HSE06 single point, 3 runs (cell with vacuum): from 2.7 min (16 atoms, 15 k-points) to 7.0 min (28 atoms, 6 k-points) on 16 vCPUs (AMD EPYC), summing to 13 min.", "Together these used 8.5 vCPU-hours.", "These runs were for 4 cuts of its faces together."]}}